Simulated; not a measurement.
{"formula": "RaMgPH", "space_group": "P3m1", "property": "spin–orbit splittings at the band edges", "method": {"name": "r²SCAN with spin–orbit coupling", "program": "dft", "known_error": "In our tests on 11 semiconductors with no atom heavier than tellurium, r²SCAN's split-off energies were typically 5% under the measured ones (in Carrier and Wei, arXiv:cond-mat/0403409), while its gaps are usually too narrow, and its spin splittings have had only one test against measurement (Sakano et al., arXiv:1205.3005)."}, "notes": ["The bands, and so the gap, were made self-consistent with spin–orbit coupling, with no atom moved.", "Coordinates of k are in the reciprocal axes of the conventional cell.", "The remaining notes are on the crystal's structure and ground state.", "Nearly all the compounds of Ra from which the hull is built are copies of like elements' compounds, so a missing competing phase is likelier than usual.", "The gap in r²SCAN is typically 20 to 30% too narrow, by our tests."], "values": {"r²SCAN_gap_without_the_coupling_eV": 2.37, "r²SCAN_gap_with_the_coupling_eV": 2.35, "valence_top_at": "near k = (0.01, 0, 0.5)", "conduction_bottom_at": "near k = (0.45, 0, 0.19)", "valence_spin_splitting_meV": 1, "valence_spin_splitting_coefficient_α_eV_Å": 0.05, "conduction_spin_splitting_meV": 41}, "structure": {"cell": {"a": 4.468, "c": 5.3}, "sites": [["Ra", "1a", 0, 0, 0], ["Mg", "1b", "1/3", "2/3", 0.471], ["P", "1c", "2/3", "1/3", 0.5482], ["H", "1b", "1/3", "2/3", 0.112]], "relaxed_in": "r²SCAN", "starting_structure": "a guess, made by putting other elements into another crystal's structure, with its cell estimated from like compounds, by learned potentials and a fit to DFT's volumes"}, "ground_state": {"method": "r²SCAN", "program": "dft", "energy_above_hull_meV_per_atom": 0, "magnetic_order": "none"}, "notes_on_the_results": {"notes": ["Without the coupling, the valence edge at A has three levels within 147 meV. With it, the second pair of levels there lies 134 meV lower than the first, and the third 172 meV lower. The closest fit to one threefold level has a split-off energy of 51 meV. That doesn't count as a value, since unrelated levels can fit an energy so far under their spread by chance.", "Without the coupling, the conduction edge isn't a threefold level that lies clear of the other bands, so it gets no split-off energy.", "Spins at the valence edge: the band's two branches lie within 1 meV of each other. Near A they part by 2αk, with a linear coefficient α of 0.05 eV Å across [0 0 1] and next to nothing along it. The spins circle round the point at right angles to k, in Rashba's pattern. Their component along any one axis makes up at most 50% of their squared length, with each direction of k weighted by its splitting squared. Rashba's pattern makes up 100% of the spins' squared length, with the same weights.", "Spins at the conduction edge: the band's two branches lie 41 meV apart. The edge is a valley away from the k-points at which time reversal makes them meet, so it has no linear coefficient. Of such points the band comes nearest to the edge at M, 131 meV higher, near which its branches part by 2αk, with α of 0.26 eV Å roughly along [0 0 1], 0.22 along [0 1 0], and next to nothing at right angles to both."]}, "run_times": {"this_property": ["r²SCAN+SOC single point with band energies (4 atoms, 5×5×5 k-mesh, with a search for the band edges over many further k-points): 30 s on 16 vCPUs (Intel Xeon)."]}}